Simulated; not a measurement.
{"formula": "VB3", "space_group": "C2/m", "property": "relaxed structure and formation energy", "method": {"name": "r²SCAN", "program": "dft", "known_error": "On alloys and other crystals with few anions or none in our tests, it missed measured formation enthalpies by 0.05 eV per atom and volumes by 1.5% on average. Its competing phases and elements may have used one too. Put on one zero, their energies agreed within 0.13 meV per atom in nine of ten, but about one magnetic run in fifty ended in another state."}, "notes": ["A learned potential took the relaxation's first steps, and DFT finished it. No distortion of lower symmetry was looked for, except any that an order of spins or orbitals brings, so the crystal may be unstable against one.", "The hull is built from a list of measured and predicted phases of these elements, in the same method. Most of those were relaxed by a learned potential and then loosely by DFT, which in a few left the potential's cell as it was.", "In our tests the cohesive energies of 22 transition metals missed by 0.4 eV per atom on average, and a compound carries its elements' errors in proportion.", "The states at the Fermi level are averaged over about 0.1 eV.", "A label such as B1 counts that element's sites, in the structure's order.", "The formation energy is relative to bcc V and α-rhombohedral B.", "Our list of phases has no other structure of this formula, so none was compared."], "values": {"formation_energy_eV_per_atom": -0.545, "energy_above_hull_meV_per_atom": 35, "cohesive_energy_eV_per_atom": 6.36, "band_gap_eV": 0.0, "states_at_fermi_level_per_eV_per_atom": 0.18, "unenhanced_sommerfeld_coefficient_mJ_per_K2_per_mol_of_atoms": 0.42, "density_g_per_cm3": 4.49, "volume_Å3_per_atom": 7.71, "magnetic_order": "none", "dimensions_of_bonding": 3, "is_polar": false, "nearest_neighbours_Å": {"B–B": 1.73, "V–B": 2.12}, "neighbours": {"V": "12 B at 2.12 to 2.49 Å and 5 V (2 at 2.83, 1 at 2.89 and 2 at 2.94 Å)", "B1": "4 B (1 at 1.76, 2 at 1.78 and 1 at 1.91 Å) and 4 V (1 at 2.21, 2 at 2.33 and 1 at 2.49 Å)", "B2": "4 B (1 at 1.76, 2 at 1.81 and 1 at 1.91 Å) and 3 V (1 at 2.12 and 2 at 2.26 Å)", "B3": "3 B (1 at 1.73 and 2 at 1.78 Å) and 5 V (1 at 2.16, 2 at 2.22 and 2 at 2.25 Å)"}, "lowest_mixture_of_other_formulas": [{"formula": "VB2", "space_group": "P6/mmm", "share_of_atoms": 0.75, "formation_energy_eV_per_atom": -0.774, "structure_is_from": "the Materials Project"}, {"formula": "B", "share_of_atoms": 0.25}], "energy_above_that_mixture_meV_per_atom": 35}, "structure": {"cell": {"a": 7.586, "b": 2.942, "c": 5.89, "beta": 110.31}, "sites": [["V", "4i", 0.1914, 0, 0.1668], ["B", "4i", 0.0554, 0, 0.7162], ["B", "4i", 0.19, 0, 0.5257], ["B", "4i", 0.462, 0, 0.1229]], "relaxed_in": "r²SCAN", "before_relaxation": {"source": "a calculated one from the Open Quantum Materials Database", "space_group": "C2/m", "cell": {"a": 7.603, "b": 2.942, "c": 5.901, "beta": 110.35}, "sites": [["V", "4i", 0.1921, 0, 0.1668], ["B", "4i", 0.0544, 0, 0.7148], ["B", "4i", 0.1899, 0, 0.5259], ["B", "4i", 0.4629, 0, 0.1239]]}}, "notes_on_the_results": {"notes": ["The relaxed crystal is itself among the listed phases, one from OQMD.", "No lower state came from starting with parallel spins.", "It has no gap, as the valence and conduction bands overlap, by at least 0.62 eV."]}, "run_times": {"relaxation_and_ground_state": ["The learned potential PET-OMat, first guess at the structure, which DFT may not use (8 atoms): 12 s on 4 vCPUs (AMD EPYC).", "r²SCAN single point, 4 runs (8 atoms): from 5 s (480 k-points, light settings) to 10 s (480 k-points, spin-polarised, light settings) on 4 vCPUs (AMD EPYC), summing to 31 s.", "r²SCAN single point (8 atoms, 1,512 k-points): 7 s on 16 vCPUs (AMD EPYC).", "r²SCAN relaxation (8 atoms, 750 k-points, 6 steps): 8 s on 16 vCPUs (AMD EPYC).", "r²SCAN single point with band energies, 2 runs (8 atoms, 768 k-points): 8 s (bands at 869 k-points) and 19 s (bands at 3,362 k-points) on 16 vCPUs (AMD EPYC).", "r²SCAN single point with band energies, 2 runs (8 atoms, 768 k-points): 8 s (bands at 37 k-points) and 9 s (bands at 15 k-points) on 4 vCPUs (AMD EPYC).", "Together these used 15 vCPU-minutes."]}}